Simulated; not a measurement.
{"formula": "ZrSiAs2", "space_group": "Pm", "property": "electric field gradients and quadrupole couplings", "method": {"name": "r²SCAN", "program": "dft", "known_error": "In our tests on 74 crystals, 83 quadrupole couplings of various elements lay typically 10% from the measured ones, and within 25% four times in five, though small ones can be far off."}, "notes": ["The gradients are for atoms at rest. Vzz is the tensor's principal value of largest size. A coupling is the size of eQVzz/h, for the isotope's tabulated quadrupole moment Q (Stone, IAEA, INDC(NDS)-0833, 2021). A site's number counts its element's sites in the structure's order."], "caution": "Some of these results are doubtful; see the notes after them.", "values": {"sites": {"Zr": {"Vzz_1e21_V_per_m2": 2.88, "asymmetry": 0.53, "isotope": "91Zr", "quadrupole_coupling_size_MHz": 12.2, "highest_NQR_line_MHz": 3.5}, "Si": {"Vzz_1e21_V_per_m2": -3.74, "asymmetry": 0.48}, "As1": {"Vzz_1e21_V_per_m2": -11.2, "asymmetry": 0.5, "Vzz_axis": "at 83° to its shortest bond (to Si)", "isotope": "75As", "quadrupole_coupling_size_MHz": 84.1, "highest_NQR_line_MHz": 43.8}, "As2": {"Vzz_1e21_V_per_m2": 10.5, "asymmetry": 0.19, "Vzz_axis": "towards a neighbouring Si", "isotope": "75As", "quadrupole_coupling_size_MHz": 78.9, "highest_NQR_line_MHz": 39.7}}}, "structure": {"cell": {"a": 3.861, "b": 3.753, "c": 5.508, "beta": 110.63}, "sites": [["Zr", "1a", 0, 0, 0], ["Si", "1b", 0.0732, 0.5, 0.3948], ["As", "1a", 0.6844, 0, 0.4189], ["As", "1b", 0.4201, 0.5, 0.84]], "relaxed_in": "r²SCAN", "starting_structure": "a calculated one from the Alexandria database"}, "ground_state": {"method": "r²SCAN", "program": "dft", "energy_above_hull_meV_per_atom": 14, "magnetic_order": "none"}, "notes_on_the_results": {"notes": ["By Löwdin's projections, As1's p orbital along the axis of Vzz holds 1.34 electrons, and the two across it 1.12 each on average; As2's p orbital along the axis of Vzz holds 1.10 electrons, and the two across it 1.32 each on average. These counts move charge from anions to cations, so they compare only between sites with like neighbours, and to about 0.03 electron. In our tests such counts followed large changes of a gradient, but not always those of about 10%.", "At Zr and Si, a coarser mesh of k-points may change the gradient by up to a quarter, or by 0.04 × 10²¹ V/m² where it is small.", "The remaining notes are on the crystal's structure and ground state.", "The ground state's bands, in r²SCAN, touch or overlap only slightly, and that functional can close a real gap."]}, "run_times": {"this_property": ["r²SCAN single point with electric field gradients, 2 runs (4 atoms): 25 s (5,148 k-points) and 59 s (13,794 k-points) on 16 vCPUs (AMD EPYC).", "r²SCAN single point (4 atoms, 2,808 k-points): 19 s on 16 vCPUs (AMD EPYC).", "Together these used 27 vCPU-minutes."]}}